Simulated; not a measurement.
{"material": "amorphous SiO₂/largely crystalline HfO₂ with an oxide layer of 75% Ta and 25% Y", "family": "dipole layers between amorphous silica and largely crystalline hafnia", "design": {"dopant": "Ta", "codopant": "Y", "share": 25}, "added_cations_1e14_per_cm2": {"Ta": 5.44, "Y": 1.81}, "method": "Learned potentials made this structure. NEP89 quenched the two films, and PET-MAD relaxed them, and then, with every mass set to 25 u, melted the middle of the stack at 5000 K, held it at 3200 K for 4.5 ps, cooled it to 1400 K in 9 ps and then to 100 K, and relaxed it. r²SCAN at 500 eV (PAW, Γ point, dipole correction) then relaxed it for up to 12 steps, towards 0.12 eV/Å. Atoms tagged 0 stayed where the potentials put them, and those tagged 2 moved as one body. The undoped stacks' and crystalline oxides' values were calculated beforehand in the DFT code, with the same PAW files. A threshold shift is the vacuum step of a blank, which is the same stack with a layer of HfO₂, less this stack's.", "check_against_measurements": "This method missed its check: for six elements, differences between mean shifts were 0.32 V off, where 0.25 was allowed and predicting no change gives 0.44. That supports a large change's direction, and not its size. The other quantities are unchecked. Measured with Y alone, in other stacks: −0.14 V for 0.1 nm of its oxide, and −0.22 V for 0.7 nm (Zheng et al., IEEE Transactions on Electron Devices, 2022).", "limits": "There is no silicon channel, gate metal or fixed charge, and the layer was put at the interface by hand. The potentials have no explicit long-range electrostatics. PET-MAD's energies favour large dipoles more than r²SCAN's do, so it probably exaggerates differences between layers. The slab's free faces can set its gap. The melt's height is fixed by an assumed volume for each oxide, which the added thickness mostly repeats.", "note": "This is one small glass. Its step scatters from glass to glass by 0.6 to 1.2 V, depending on the layer, so only the mean of many is a prediction. A state's shares are as the DFT code divides it among the atoms, and another division would give other shares.", "zero_of_the_shifts": "The blank only adds HfO₂ to HfO₂, which should shift nothing, yet its vacuum step lies 0.26 ± 0.05 V from that of the stack with no layer, for an unknown cause. So the zero of these shifts is unsure by about that much, and those from the blank were mostly more negative than the measured ones. This layer's mean shift is negative from the blank and positive from the stack with no layer, so the calculation doesn't show which way it moves a threshold.", "threshold_shift_of_all_cells_V": {"mean": -0.207, "standard_error": 0.069, "cells": 126, "mean_from_the_stack_with_no_layer": 0.056}, "r2SCAN": {"vacuum_step_hafnia_less_silica_eV": -1.236, "slab_gap_eV": 4.054, "highest_filled_state_shares": {"O": 0.95, "Si": 0.0, "Hf": 0.05, "Ta": 0.0, "Y": 0.0}, "lowest_empty_state_shares": {"O": 0.33, "Si": 0.01, "Hf": 0.03, "Ta": 0.61, "Y": 0.02}, "threshold_shift_V": -0.763, "largest_force_left_eV_per_angstrom": 0.317, "dopants": {"Ta": {"effective_coordination_number": 4.69, "oxygen_bond_angstrom": 1.907, "share_of_its_oxygens_on_Si": 0.25, "share_of_its_oxygens_on_Hf": 0.5}, "Y": {"effective_coordination_number": 5.11, "oxygen_bond_angstrom": 2.255, "share_of_its_oxygens_on_Si": 0.33, "share_of_its_oxygens_on_Hf": 0.44}}, "Si_O_Si_bridges": 44, "oxygens_on_one_Si": 8, "O_O_bonds": 0}, "HSE06_on_that_structure": {"vacuum_step_hafnia_less_silica_eV": -1.317, "slab_gap_eV": 5.17}, "structure_from_the_learned_potentials": {"cell_angstrom": [10.5, 10.5, 29.0], "elements": "O O O O Si O O Si O O O Si O O Si O O Si O O O O O O O O O O Si O Si O Si O O Si O Si O O O O Si O Si O O Si O O Si Si Si O O Si O O O O O Si Si O Si Si O Si Si Si O O O O O O O O O O O Hf Hf O Hf Hf O O O O O O O O O O O O O Hf O Hf O Hf O O O Hf O O O O Hf O O O O O Hf O Hf O Hf Hf Hf Hf Hf Hf Hf Hf O O O Hf Hf O O Hf O O O Hf O Hf O O O O O O O Ta O O Y O O O O Ta Ta Y O Ta O Ta Ta O O O", "tags": "10111101010011110011001101001001100010001001010101010111000000010100100111211111222121211122212122222212121112221111221211211111212212222222111211111111111111111111111111", "positions_angstrom": [[0.724, 1.814, 9.737], [8.316, 8.392, 5.231], [4.281, 5.949, 12.405], [1.198, 10.22, 12.131], [1.723, 3.435, 12.846], [8.253, 5.212, 13.557], [6.318, 6.711, 5.052], [4.292, 2.227, 11.558], [1.421, 1.264, 5.306], [6.584, 0.771, 9.919], [6.534, 1.057, 5.731], [5.37, 5.598, 5.744], [4.312, 9.804, 10.022], [4.352, 5.315, 9.597], [9.099, 7.628, 10.547], [0.413, 3.218, 11.885], [9.181, 1.003, 5.372], [1.27, 0.757, 8.603], [6.991, 0.394, 12.554], [1.565, 2.376, 14.09], [0.269, 9.429, 5.507], [5.67, 9.144, 5.539], [8.403, 7.318, 11.959], [3.36, 7.573, 8.667], [2.613, 5.385, 7.347], [6.573, 5.5, 11.416], [7.86, 4.992, 7.908], [8.038, 2.604, 7.089], [5.062, 5.947, 10.965], [3.978, 0.631, 5.507], [2.709, 4.539, 5.963], [9.214, 6.265, 9.718], [3.834, 8.296, 10.047], [3.137, 3.019, 6.26], [5.168, 0.045, 7.804], [8.206, 8.943, 8.131], [1.403, 9.88, 9.431], [0.126, 0.5, 5.89], [1.202, 4.577, 5.371], [2.591, 0.856, 7.676], [3.108, 3.27, 11.939], [9.595, 8.329, 7.553], [6.825, 8.054, 5.814], [5.15, 7.529, 10.602], [2.78, 1.459, 6.175], [4.188, 1.779, 9.975], [8.992, 4.563, 5.569], [7.398, 6.262, 12.624], [10.44, 6.802, 5.578], [5.932, 2.569, 11.684], [10.389, 5.257, 6.051], [1.284, 9.201, 10.922], [3.793, 6.082, 8.188], [0.04, 8.191, 10.89], [9.441, 3.698, 9.697], [7.128, 1.464, 11.29], [3.939, 5.173, 5.075], [8.042, 10.459, 7.566], [7.034, 8.044, 7.442], [0.086, 0.824, 7.502], [4.993, 6.322, 7.145], [9.786, 8.22, 5.937], [7.77, 4.099, 6.559], [8.235, 8.753, 9.725], [9.235, 4.966, 8.778], [5.07, 0.525, 9.35], [6.305, 4.276, 5.9], [5.329, 0.082, 6.181], [10.098, 2.58, 10.639], [7.97, 1.132, 6.454], [10.423, 5.112, 7.686], [2.594, 8.228, 11.067], [4.667, 3.437, 20.191], [9.713, 3.426, 20.26], [5.657, 6.916, 23.893], [9.697, 6.887, 20.276], [9.862, 1.85, 18.102], [7.569, 1.894, 19.74], [5.041, 10.347, 20.278], [0.32, 0.238, 15.584], [8.42, 1.664, 22.131], [1.7, 8.661, 23.52], [4.286, 10.413, 22.42], [1.822, 1.893, 17.728], [9.534, 3.414, 22.42], [5.668, 5.326, 19.87], [5.698, 5.159, 21.937], [4.378, 5.258, 18.327], [8.106, 6.528, 16.446], [6.91, 7.006, 20.119], [8.099, 6.91, 23.946], [2.847, 10.412, 23.944], [3.171, 5.163, 22.132], [0.156, 7.748, 15.124], [0.406, 6.914, 23.892], [1.789, 3.236, 20.043], [5.657, 3.412, 23.895], [0.449, 8.66, 21.935], [2.848, 3.412, 23.948], [1.699, 5.162, 23.52], [8.098, 10.412, 23.944], [6.952, 8.661, 23.521], [3.95, 8.649, 18.294], [1.7, 1.66, 23.52], [2.379, 6.381, 16.29], [0.448, 5.163, 21.934], [9.842, 10.401, 20.303], [0.48, 8.813, 19.666], [4.353, 6.931, 20.25], [3.17, 1.663, 22.131], [8.422, 8.661, 22.131], [8.419, 5.163, 22.13], [8.377, 6.75, 18.71], [3.275, 0.032, 15.788], [1.634, 7.028, 19.609], [6.474, 7.125, 13.652], [8.098, 3.414, 23.947], [5.698, 1.654, 21.938], [3.003, 6.746, 18.194], [0.447, 1.653, 21.936], [3.153, 3.352, 18.498], [6.684, 8.259, 17.983], [6.95, 1.66, 23.522], [5.517, 8.505, 19.685], [2.937, 10.458, 17.706], [0.553, 5.079, 19.765], [0.563, 1.574, 19.745], [6.715, 8.103, 16.019], [4.285, 3.413, 22.424], [5.677, 1.674, 19.768], [2.848, 6.912, 23.945], [5.698, 8.66, 21.937], [1.807, 10.444, 19.624], [9.536, 10.413, 22.419], [6.95, 5.162, 23.522], [3.17, 8.662, 22.13], [0.407, 3.414, 23.89], [4.286, 6.914, 22.421], [5.658, 10.413, 23.893], [0.406, 10.412, 23.892], [3.781, 3.473, 16.451], [8.42, 3.202, 18.54], [6.368, 2.639, 17.723], [9.536, 6.913, 22.418], [4.048, 1.067, 12.71], [10.402, 4.982, 15.38], [6.108, 9.845, 15.26], [9.64, 5.119, 18.325], [2.515, 7.489, 13.873], [6.456, 4.638, 15.513], [9.558, 8.4, 18.152], [5.546, 3.159, 16.14], [8.663, 3.3, 16.296], [4.536, 9.187, 13.24], [2.122, 0.237, 13.964], [7.217, 4.922, 18.743], [1.332, 9.038, 17.585], [1.864, 4.912, 18.229], [5.677, 1.933, 14.727], [10.22, 9.097, 16.351], [4.416, 7.394, 13.722], [0.352, 2.422, 16.179], [4.84, 7.332, 15.536], [1.356, 6.272, 14.816], [1.737, 4.921, 13.494], [5.585, 0.277, 13.788], [8.467, 4.975, 15.44], [4.177, 1.451, 18.403], [8.71, 1.829, 11.174], [8.445, 9.163, 15.864]]}, "structure_after_r2SCAN": {"cell_angstrom": [10.5, 10.5, 29.0], "elements": "O O O O Si O O Si O O O Si O O Si O O Si O O O O O O O O O O Si O Si O Si O O Si O Si O O O O Si O Si O O Si O O Si Si Si O O Si O O O O O Si Si O Si Si O Si Si Si O O O O O O O O O O O Hf Hf O Hf Hf O O O O O O O O O O O O O Hf O Hf O Hf O O O Hf O O O O Hf O O O O O Hf O Hf O Hf Hf Hf Hf Hf Hf Hf Hf O O O Hf Hf O O Hf O O O Hf O Hf O O O O O O O Ta O O Y O O O O Ta Ta Y O Ta O Ta Ta O O O", "tags": "10111101010011110011001101001001100010001001010101010111000000010100100111211111222121211122212122222212121112221111221211211111212212222222111211111111111111111111111111", "positions_angstrom": [[0.682, 1.764, 9.739], [8.316, 8.392, 5.231], [4.402, 5.554, 12.396], [0.979, 10.29, 11.922], [1.744, 3.29, 12.641], [8.391, 4.99, 13.246], [6.318, 6.711, 5.052], [4.304, 2.086, 11.486], [1.421, 1.264, 5.306], [6.633, 0.694, 9.945], [6.534, 1.057, 5.731], [5.37, 5.598, 5.744], [4.49, 9.661, 10.031], [4.388, 5.239, 9.529], [9.103, 7.615, 10.511], [0.347, 3.181, 11.822], [9.181, 1.003, 5.372], [1.27, 0.757, 8.603], [6.834, 0.353, 12.625], [1.648, 2.199, 13.848], [0.269, 9.429, 5.507], [5.67, 9.144, 5.539], [8.448, 7.304, 11.937], [3.364, 7.526, 8.764], [2.613, 5.385, 7.347], [6.672, 5.438, 11.225], [7.86, 4.992, 7.908], [8.038, 2.604, 7.089], [5.093, 5.749, 10.929], [3.978, 0.631, 5.507], [2.709, 4.539, 5.963], [9.183, 6.24, 9.717], [3.838, 8.238, 10.144], [3.137, 3.019, 6.26], [5.168, 0.045, 7.804], [8.206, 8.943, 8.131], [1.428, 9.829, 9.321], [0.126, 0.5, 5.89], [1.202, 4.577, 5.371], [2.591, 0.856, 7.676], [3.079, 3.111, 11.714], [9.595, 8.329, 7.553], [6.825, 8.054, 5.814], [5.023, 7.375, 10.831], [2.78, 1.459, 6.175], [4.198, 1.643, 9.908], [8.992, 4.563, 5.569], [7.5, 6.119, 12.468], [10.44, 6.802, 5.578], [5.899, 2.533, 11.625], [10.389, 5.257, 6.051], [1.228, 9.202, 10.804], [3.793, 6.082, 8.188], [0.083, 8.098, 10.758], [9.399, 3.654, 9.654], [7.084, 1.372, 11.363], [3.939, 5.173, 5.075], [8.042, 10.459, 7.566], [7.034, 8.044, 7.442], [0.086, 0.824, 7.502], [4.993, 6.322, 7.145], [9.786, 8.22, 5.937], [7.77, 4.099, 6.559], [8.233, 8.75, 9.723], [9.235, 4.966, 8.778], [5.142, 0.432, 9.356], [6.305, 4.276, 5.9], [5.329, 0.082, 6.181], [10.018, 2.521, 10.608], [7.97, 1.132, 6.454], [10.423, 5.112, 7.686], [2.576, 8.338, 11.126], [4.806, 3.032, 19.764], [9.826, 3.012, 19.804], [5.811, 6.485, 23.438], [9.895, 6.461, 19.835], [10.019, 1.447, 17.658], [7.729, 1.303, 19.192], [5.196, 9.923, 19.84], [0.46, -0.006, 15.198], [8.574, 1.233, 21.676], [1.854, 8.23, 23.064], [4.44, 9.981, 21.965], [1.971, 1.459, 17.341], [9.687, 2.983, 21.965], [5.887, 4.891, 19.415], [5.852, 4.728, 21.482], [4.755, 4.837, 17.738], [8.342, 6.246, 16.097], [7.078, 6.585, 19.721], [8.253, 6.479, 23.49], [3.001, 9.981, 23.489], [3.325, 4.732, 21.677], [0.141, 7.513, 14.7], [0.56, 6.483, 23.436], [1.906, 2.802, 19.632], [5.811, 2.981, 23.44], [0.603, 8.229, 21.479], [3.002, 2.981, 23.492], [1.853, 4.731, 23.064], [8.252, 9.98, 23.488], [7.106, 8.23, 23.066], [4.106, 8.292, 17.869], [1.854, 1.229, 23.064], [2.383, 6.091, 16.002], [0.602, 4.732, 21.478], [10.019, 9.986, 19.85], [0.704, 8.429, 19.215], [4.52, 6.463, 19.748], [3.324, 1.232, 21.676], [8.576, 8.23, 21.675], [8.573, 4.732, 21.674], [8.568, 6.375, 18.3], [3.652, -0.118, 15.28], [1.834, 6.684, 19.125], [6.587, 6.902, 13.571], [8.252, 2.982, 23.492], [5.852, 1.223, 21.482], [3.29, 6.322, 17.793], [0.601, 1.222, 21.48], [3.28, 2.877, 18.136], [6.87, 7.818, 17.616], [7.104, 1.229, 23.066], [5.686, 8.09, 19.26], [3.129, 10.073, 17.226], [0.717, 4.71, 19.324], [0.714, 1.139, 19.3], [6.854, 7.776, 15.64], [4.439, 2.982, 21.968], [5.832, 1.249, 19.341], [3.002, 6.48, 23.49], [5.852, 8.229, 21.482], [2.013, 10.04, 19.201], [9.69, 9.982, 21.963], [7.104, 4.731, 23.066], [3.324, 8.231, 21.675], [0.561, 2.983, 23.434], [4.439, 6.483, 21.965], [5.812, 9.982, 23.438], [0.56, 9.981, 23.436], [3.718, 3.147, 16.077], [8.552, 2.736, 18.132], [6.377, 2.467, 17.463], [9.69, 6.482, 21.963], [4.039, 0.924, 12.607], [10.525, 4.665, 15.049], [6.184, 9.614, 15.289], [9.903, 4.754, 17.838], [2.583, 7.33, 13.681], [6.569, 4.546, 15.218], [9.759, 8.045, 17.736], [5.553, 3.158, 15.949], [8.74, 2.956, 15.928], [4.663, 8.959, 13.108], [2.158, 0.042, 13.631], [7.532, 4.525, 18.433], [1.472, 8.82, 17.085], [2.18, 4.548, 17.936], [5.786, 1.845, 14.666], [10.302, 8.856, 15.964], [4.459, 7.163, 13.544], [0.486, 2.196, 15.822], [4.852, 7.083, 15.356], [1.37, 6.055, 14.526], [1.856, 4.797, 13.196], [5.439, 0.095, 13.944], [8.576, 4.663, 15.12], [4.34, 1.009, 17.982], [8.664, 1.774, 11.206], [8.525, 8.931, 15.53]]}, "run_times": ["melt and quench of 2 cells with the learned potential PET-MAD, 64 runs (170 atoms): 2,291 to 6,774 s each on 4 vCPUs (AMD EPYC, Intel Xeon).", "r²SCAN relaxation, 128 runs (170 atoms): 118 to 1,296 s each on 16 vCPUs (AMD EPYC, Intel Xeon).", "HSE06 single point, 4 runs (170 atoms): 442 to 1,157 s each on 16 vCPUs (AMD EPYC)."]}